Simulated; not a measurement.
{"material": "amorphous SiO₂/largely crystalline HfO₂ with an oxide layer of 50% Bi and 50% La", "family": "dipole layers between amorphous silica and largely crystalline hafnia", "design": {"dopant": "La", "codopant": "Bi", "share": 50}, "added_cations_1e14_per_cm2": {"Bi": 3.63, "La": 3.63}, "method": "Learned potentials made this structure. NEP89 quenched the two films, and PET-MAD relaxed them, and then, with every mass set to 25 u, melted the middle of the stack at 5000 K, held it at 3200 K for 4.5 ps, cooled it to 1400 K in 9 ps and then to 100 K, and relaxed it. r²SCAN at 500 eV (PAW, Γ point, dipole correction) then relaxed it for up to 12 steps, towards 0.12 eV/Å. Atoms tagged 0 stayed where the potentials put them, and those tagged 2 moved as one body. The undoped stacks' and crystalline oxides' values were calculated beforehand in the DFT code, with the same PAW files. A threshold shift is the vacuum step of a blank, which is the same stack with a layer of HfO₂, less this stack's.", "check_against_measurements": "This method missed its check: for six elements, differences between mean shifts were 0.32 V off, where 0.25 was allowed and predicting no change gives 0.44. That supports a large change's direction, and not its size. The other quantities are unchecked. No measured shift was compared for Bi.", "limits": "There is no silicon channel, gate metal or fixed charge, and the layer was put at the interface by hand. The potentials have no explicit long-range electrostatics. PET-MAD's energies favour large dipoles more than r²SCAN's do, so it probably exaggerates differences between layers. The slab's free faces can set its gap. The melt's height is fixed by an assumed volume for each oxide, which the added thickness mostly repeats.", "note": "This is one small glass. Its step scatters from glass to glass by 0.6 to 1.2 V, depending on the layer, so only the mean of many is a prediction. A state's shares are as the DFT code divides it among the atoms, and another division would give other shares.", "zero_of_the_shifts": "The blank only adds HfO₂ to HfO₂, which should shift nothing, yet its vacuum step lies 0.26 ± 0.05 V from that of the stack with no layer, for an unknown cause. So the zero of these shifts is unsure by about that much, and those from the blank were mostly more negative than the measured ones.", "threshold_shift_of_all_cells_V": {"mean": -0.727, "standard_error": 0.077, "cells": 128, "mean_from_the_stack_with_no_layer": -0.463}, "r2SCAN": {"vacuum_step_hafnia_less_silica_eV": 0.619, "slab_gap_eV": 3.353, "highest_filled_state_shares": {"Si": 0.0, "O": 0.95, "Hf": 0.04, "Bi": 0.0, "La": 0.0}, "lowest_empty_state_shares": {"Si": 0.03, "O": 0.44, "Hf": 0.02, "Bi": 0.36, "La": 0.14}, "threshold_shift_V": -1.86, "largest_force_left_eV_per_angstrom": 0.257, "dopants": {"Bi": {"effective_coordination_number": 3.74, "oxygen_bond_angstrom": 2.194, "share_of_its_oxygens_on_Si": 0.25, "share_of_its_oxygens_on_Hf": 0.69}, "La": {"effective_coordination_number": 4.08, "oxygen_bond_angstrom": 2.333, "share_of_its_oxygens_on_Si": 0.44, "share_of_its_oxygens_on_Hf": 0.44}}, "Si_O_Si_bridges": 41, "oxygens_on_one_Si": 14, "O_O_bonds": 0}, "structure_from_the_learned_potentials": {"cell_angstrom": [10.5, 10.5, 30.0], "elements": "Si Si O O O O Si Si O Si Si Si O O Si O O O O O Si Si Si O Si Si O O Si Si O Si O O O O O Si Si O O O O O O O O O O O Si O Si O O O Si O O O Si O O O O O O O O Si Si O O O O O Hf Hf Hf O O O Hf O O O O O Hf O Hf O Hf O O O O Hf O O Hf O Hf Hf Hf O O Hf Hf O Hf O O O O O Hf O O O O O Hf Hf Hf O Hf O Hf O O O O O O Hf O O O O O Hf O Hf O Bi Bi O Bi O O O O O O La O O La O La La O Bi", "tags": "11101110100010000010101010011111000100001110011001001010010111100110010111211111121212222121212112221222111211222212111221212112221111222222112111111111111111111111", "positions_angstrom": [[1.295, 0.617, 12.086], [8.345, 0.791, 9.409], [2.004, 5.844, 9.903], [2.651, 1.291, 7.414], [6.814, 2.264, 15.39], [10.148, 7.687, 11.181], [6.228, 5.353, 12.451], [8.625, 1.405, 6.305], [8.714, 4.437, 18.716], [2.862, 2.906, 7.345], [1.826, 6.92, 8.697], [10.411, 3.842, 6.255], [2.849, 3.75, 11.397], [6.499, 3.457, 7.578], [7.624, 4.631, 7.622], [4.256, 3.054, 6.423], [7.015, 5.874, 6.798], [8.949, 10.359, 5.882], [8.343, 9.102, 12.421], [7.37, 8.236, 5.756], [9.698, 9.215, 11.49], [3.783, 0.12, 7.452], [2.142, 4.135, 9.984], [3.461, 9.398, 6.421], [7.229, 8.044, 11.95], [7.291, 8.768, 8.963], [8.755, 1.414, 7.948], [6.827, 2.127, 12.805], [10.239, 3.05, 12.948], [7.509, 2.935, 11.581], [0.368, 9.836, 12.456], [4.375, 7.737, 12.38], [2.096, 7.242, 5.551], [6.136, 8.044, 8.073], [7.091, 1.838, 5.819], [4.532, 2.641, 13.942], [9.135, 4.276, 7.168], [0.604, 6.722, 6.039], [6.324, 7.329, 6.609], [3.176, 3.6, 8.803], [10.2, 5.842, 16.913], [2.522, 0.946, 13.084], [7.813, 2.024, 10.312], [7.843, 4.937, 9.186], [9.776, 2.42, 5.673], [7.386, 7.936, 10.33], [1.618, 8.404, 9.354], [1.421, 3.504, 6.838], [3.222, 7.095, 7.874], [8.91, 3.619, 12.045], [3.409, 7.758, 6.396], [8.639, 8.682, 8.004], [8.868, 4.934, 17.105], [4.869, 7.239, 5.887], [3.518, 8.413, 11.135], [10.0, 7.893, 5.774], [8.78, 8.806, 6.355], [2.057, 0.173, 10.683], [7.026, 10.352, 9.21], [6.462, 4.176, 11.335], [6.121, 2.911, 14.106], [6.165, 4.379, 19.011], [0.518, 4.443, 13.157], [5.224, 0.85, 7.227], [3.758, 9.966, 8.913], [3.457, 7.658, 13.669], [0.598, 3.787, 9.801], [0.204, 5.249, 5.418], [0.657, 6.54, 7.656], [2.758, 9.355, 10.028], [5.748, 2.313, 6.706], [9.393, 10.322, 10.269], [5.046, 9.645, 16.648], [6.185, 2.627, 20.964], [7.869, 2.622, 24.577], [8.923, 9.897, 19.999], [7.357, 6.211, 19.12], [4.749, 4.374, 20.473], [4.839, 7.922, 20.439], [6.149, 1.086, 18.93], [8.884, 10.168, 16.268], [2.619, 6.126, 24.57], [9.912, 7.943, 20.339], [10.31, 2.624, 24.519], [2.049, 2.792, 17.089], [7.871, 6.12, 24.572], [2.612, 9.625, 24.574], [10.264, 7.877, 22.563], [9.015, 7.874, 24.149], [2.137, 9.518, 17.023], [6.428, 9.621, 23.049], [0.935, 2.689, 20.9], [9.016, 0.871, 24.151], [0.886, 6.144, 20.868], [7.541, 4.368, 22.76], [3.652, 6.166, 20.699], [0.836, 9.61, 20.909], [3.762, 0.873, 24.15], [5.014, 0.872, 22.565], [7.544, 0.869, 22.763], [2.193, 2.676, 19.136], [5.015, 7.871, 22.562], [3.762, 7.874, 24.146], [3.765, 4.374, 24.151], [10.13, 0.93, 20.49], [8.7, 7.76, 18.642], [3.453, 0.846, 18.647], [1.179, 6.126, 23.043], [8.673, 1.686, 15.882], [5.935, 7.615, 18.69], [6.429, 6.12, 23.048], [7.542, 7.873, 22.761], [5.014, 4.372, 22.566], [10.266, 0.873, 22.564], [3.584, 9.675, 20.607], [10.311, 6.126, 24.516], [2.229, 6.097, 19.219], [3.387, 4.396, 18.972], [3.685, 2.531, 20.588], [2.292, 7.877, 22.755], [2.294, 0.876, 22.758], [6.096, 9.582, 20.898], [6.428, 2.619, 23.049], [7.336, 2.727, 19.249], [1.176, 9.626, 23.044], [8.91, 2.605, 20.515], [4.852, 0.817, 20.435], [10.306, 9.626, 24.519], [1.179, 2.625, 23.046], [2.617, 2.625, 24.575], [0.901, 4.4, 18.957], [8.406, 1.59, 17.918], [0.85, 7.934, 18.92], [6.174, 6.19, 20.895], [5.053, 9.621, 24.517], [9.016, 4.37, 24.147], [5.059, 2.621, 24.523], [5.061, 6.125, 24.522], [7.864, 9.622, 24.582], [2.293, 4.375, 22.76], [0.431, 7.453, 14.653], [10.061, 4.438, 20.436], [10.265, 4.371, 22.561], [2.142, 9.635, 19.188], [0.426, 1.959, 11.919], [7.55, 9.885, 18.209], [3.967, 2.052, 12.007], [8.866, 6.153, 20.599], [3.508, 0.579, 16.5], [7.518, 5.805, 17.01], [7.437, 6.478, 12.418], [6.296, 4.552, 13.876], [5.784, 8.571, 12.447], [9.221, 3.611, 16.275], [2.475, 6.12, 17.081], [1.297, 6.778, 12.96], [0.928, 0.88, 18.998], [4.882, 6.178, 12.062], [4.435, 7.571, 16.797], [3.393, 7.892, 18.86], [10.442, 8.284, 16.621], [9.592, 5.398, 10.333], [9.73, 2.152, 14.188], [1.354, 4.548, 16.133]]}, "structure_after_r2SCAN": {"cell_angstrom": [10.5, 10.5, 30.0], "elements": "Si Si O O O O Si Si O Si Si Si O O Si O O O O O Si Si Si O Si Si O O Si Si O Si O O O O O Si Si O O O O O O O O O O O Si O Si O O O Si O O O Si O O O O O O O O Si Si O O O O O Hf Hf Hf O O O Hf O O O O O Hf O Hf O Hf O O O O Hf O O Hf O Hf Hf Hf O O Hf Hf O Hf O O O O O Hf O O O O O Hf Hf Hf O Hf O Hf O O O O O O Hf O O O O O Hf O Hf O Bi Bi O Bi O O O O O O La O O La O La La O Bi", "tags": "11101110100010000010101010011111000100001110011001001010010111100110010111211111121212222121212112221222111211222212111221212112221111222222112111111111111111111111", "positions_angstrom": [[1.202, 0.815, 11.986], [8.267, 0.879, 9.412], [2.014, 5.865, 9.905], [2.651, 1.291, 7.414], [6.703, 2.602, 15.348], [10.118, 7.881, 11.09], [6.083, 5.521, 12.375], [8.625, 1.405, 6.305], [8.005, 5.586, 18.25], [2.862, 2.906, 7.345], [1.826, 6.92, 8.697], [10.411, 3.842, 6.255], [2.82, 3.732, 11.363], [6.499, 3.457, 7.578], [7.624, 4.631, 7.622], [4.256, 3.054, 6.423], [7.015, 5.874, 6.798], [8.949, 10.359, 5.882], [8.297, 9.221, 12.406], [7.37, 8.236, 5.756], [9.64, 9.373, 11.472], [3.783, 0.12, 7.452], [2.124, 4.151, 9.965], [3.461, 9.398, 6.421], [7.188, 8.161, 11.939], [7.291, 8.768, 8.963], [8.755, 1.414, 7.948], [6.714, 2.32, 12.732], [10.161, 3.399, 12.798], [7.357, 3.103, 11.466], [0.289, 10.051, 12.41], [4.341, 7.954, 12.377], [2.096, 7.242, 5.551], [6.136, 8.044, 8.073], [7.091, 1.838, 5.819], [4.423, 2.747, 13.829], [9.135, 4.276, 7.168], [0.604, 6.722, 6.039], [6.324, 7.329, 6.609], [3.176, 3.6, 8.803], [9.393, 6.927, 16.42], [2.459, 1.062, 12.962], [7.615, 2.108, 10.238], [7.843, 4.937, 9.186], [9.776, 2.42, 5.673], [7.392, 7.962, 10.331], [1.605, 8.426, 9.307], [1.421, 3.504, 6.838], [3.222, 7.095, 7.874], [8.771, 3.747, 11.898], [3.409, 7.758, 6.396], [8.639, 8.682, 8.004], [8.065, 6.02, 16.622], [4.869, 7.239, 5.887], [3.363, 8.596, 11.202], [10.0, 7.893, 5.774], [8.78, 8.806, 6.355], [1.92, 0.303, 10.562], [7.026, 10.352, 9.21], [6.308, 4.351, 11.246], [5.994, 3.102, 14.029], [5.481, 5.544, 18.545], [0.354, 4.848, 12.584], [5.224, 0.85, 7.227], [3.758, 9.966, 8.913], [3.508, 7.939, 13.726], [0.59, 3.83, 9.7], [0.204, 5.249, 5.418], [0.657, 6.54, 7.656], [2.663, 9.459, 9.997], [5.748, 2.313, 6.706], [9.349, 10.49, 10.275], [4.207, 10.651, 16.002], [5.475, 3.822, 20.474], [7.155, 3.837, 24.082], [8.215, 10.972, 19.702], [6.667, 7.351, 18.694], [4.051, 5.559, 19.985], [4.132, 9.122, 19.957], [5.51, 2.326, 18.401], [8.547, 11.103, 16.186], [1.905, 7.341, 24.076], [9.255, 9.098, 19.913], [9.596, 3.84, 24.025], [1.269, 3.849, 16.656], [7.157, 7.335, 24.077], [1.898, 10.84, 24.079], [9.55, 9.092, 22.068], [8.301, 9.088, 23.655], [1.355, 10.707, 16.571], [5.714, 10.836, 22.554], [0.215, 3.892, 20.376], [8.302, 2.086, 23.657], [0.187, 7.338, 20.39], [6.828, 5.583, 22.265], [2.964, 7.354, 20.243], [0.143, 10.806, 20.405], [3.048, 2.088, 23.655], [4.3, 2.087, 22.07], [6.83, 2.084, 22.269], [1.505, 3.842, 18.687], [4.301, 9.086, 22.068], [3.048, 9.089, 23.652], [3.051, 5.589, 23.656], [9.35, 2.155, 19.923], [8.014, 8.904, 18.207], [2.794, 1.995, 18.174], [0.465, 7.341, 22.549], [8.608, 2.589, 15.952], [5.295, 8.807, 18.237], [5.715, 7.335, 22.554], [6.829, 9.088, 22.267], [4.3, 5.587, 22.072], [9.552, 2.088, 22.069], [2.904, 10.868, 20.148], [9.597, 7.34, 24.022], [1.55, 7.305, 18.79], [2.698, 5.591, 18.476], [2.992, 3.72, 20.106], [1.578, 9.092, 22.26], [1.58, 2.091, 22.263], [5.426, 10.789, 20.337], [5.714, 3.834, 22.555], [6.673, 3.896, 18.844], [0.462, 10.841, 22.55], [8.172, 3.877, 20.216], [4.175, 2.016, 19.908], [9.593, 10.841, 24.024], [0.465, 3.84, 22.552], [1.903, 3.84, 24.08], [0.204, 5.604, 18.428], [8.16, 2.623, 17.966], [0.175, 9.085, 18.46], [5.475, 7.381, 20.404], [4.339, 10.836, 24.022], [8.302, 5.585, 23.652], [4.345, 3.836, 24.028], [4.347, 7.34, 24.028], [7.15, 10.837, 24.087], [1.579, 5.59, 22.265], [0.178, 7.997, 14.247], [9.366, 5.618, 19.965], [9.551, 5.586, 22.066], [1.452, 10.816, 18.738], [0.319, 2.155, 11.933], [6.896, 10.862, 17.961], [3.984, 2.072, 11.915], [8.164, 7.307, 20.149], [2.784, 1.674, 15.996], [6.742, 6.924, 16.533], [7.317, 6.613, 12.442], [6.086, 4.729, 13.78], [5.746, 8.775, 12.338], [8.4, 4.644, 15.87], [1.697, 7.339, 16.662], [1.294, 7.147, 12.813], [0.272, 2.062, 18.539], [4.76, 6.396, 11.996], [3.832, 8.558, 16.295], [2.718, 9.069, 18.395], [9.968, 9.23, 16.129], [9.637, 5.498, 10.311], [9.788, 2.86, 14.252], [0.607, 5.69, 15.849]]}, "run_times": ["melt and quench of 2 cells with the learned potential PET-MAD, 64 runs (164 atoms): 2,328 to 7,603 s each on 4 vCPUs (AMD EPYC, Intel Xeon).", "r²SCAN relaxation, 128 runs (164 atoms): 131 to 1,027 s each on 16 vCPUs (AMD EPYC, Intel Xeon).", "HSE06 single point, 4 runs (164 atoms): 417 to 1,067 s each on 16 vCPUs (AMD EPYC, Intel Xeon)."]}